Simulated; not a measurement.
{"formula": "Hf4Co7Ge6", "space_group": "Im-3m", "property": "Bader charges", "method": {"name": "r²SCAN, with Bader's analysis of the density", "program": "our DFT code", "known_error": "In our tests on over 100 crystals, our DFT code's and VASP's mean charges of an element differed by 0.01 e in the median, and by about 0.3 e at most, in perchlorates, where our DFT code's match a calculation with all the electrons."}, "notes": ["Sites are numbered by element in the order of the structure's list, and are given only where an element's atoms differ by 0.05 e or more.", "A Bader charge is not an oxidation state: in a salt it's usually smaller, and in an alloy it also counts how the atoms share the space.", "Our own script averages the atoms' charges, and gives any maximum of the density on a bond between two like atoms of a non-metal or metalloid to those atoms.", "Electrons between the atoms, as in an electride, count as an atom's unless the density has a maximum there.", "The values leave out spin–orbit coupling.", "The remaining notes are on the crystal's structure and ground state.", "r²SCAN can give a metal moments that are too large, or that the real one lacks, and can choose the wrong order."], "caution": "The crystal's structure or ground state is in some doubt; see the notes after the results.", "values": {"mean_charges_e": {"Hf": 1.69, "Co": -0.44, "Ge": -0.61}, "charges_of_unlike_sites_e": {"Co1": -0.28, "Co2": -0.47}, "mean_basin_volumes_Å3": {"Hf": 12.8, "Co": 12.7, "Ge": 16.1}}, "structure": {"cell": {"a": 7.8}, "sites": [["Hf", "8c", 0.25, 0.25, 0.25], ["Co", "2a", 0, 0, 0], ["Co", "12d", 0.25, 0, 0.5], ["Ge", "12e", 0.3164, 0, 0]], "relaxed_in": "r²SCAN", "starting_structure": "a calculated one from the Materials Project"}, "ground_state": {"method": "r²SCAN", "program": "our DFT code", "energy_above_hull_meV_per_atom": 0, "magnetic_order": "ferrimagnetic"}, "notes_on_the_results": {"notes": ["The remaining notes are on the crystal's structure and ground state.", "In its magnetic order, a distortion strains the crystal by up to 0.2% and shifts atoms by up to 0.02 Å, which is averaged out in the structure that is given."]}, "run_times": {"this_property": ["Our DFT code, r²SCAN single point with Bader charges (34 atoms, 240 k-points, spin-polarised): 7.1 min on 16 vCPUs (AMD EPYC)."]}}